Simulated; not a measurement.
{"formula": "Ba2GeP2", "space_group": "P2_1/c", "property": "point defect", "of": {"defect": "interstitial H"}, "method": {"name": "r²SCAN+rVV10 supercell at one k-point, searched from several starting structures in PBEsol, corrected for its size, and set against HSE06's band edges", "program": "VASP 6.6.1, with our DFT code for the band edges and the permittivity, and pydefect 0.10.1 for the correction", "known_error": "Hydrogen's levels were 0.07 eV from measured ones on average in eight semiconductors; formation energies were 0.5 eV off for Schottky and Frenkel pairs, nearly all in halides, and a like calculation of neutral oxygen vacancies was 0.8 eV off."}, "notes": ["Charges from +3 to −1 were calculated, in a supercell of 60 atoms whose images lie 9.5 Å apart. There, at one mean-value k-point, away from Γ, VASP relaxed 20 defect structures with PBEsol, and then, with r²SCAN+rVV10, the best at each charge that the defect held. A relaxation stops, often at its first step in the second functional, once it is predicted to gain under 4 meV more in the first or 8 meV in the second, and that gain is counted. One that runs out of steps may have up to 50 meV left. The size correction (after Kumagai and Oba) uses a static permittivity of 14.8 to 19.2 by axis.", "H₂ is taken as no richer than at 1000 K and 1 bar, and all else is at 0 K.", "Only its likeliest places were calculated, so a lower one may have been missed. Only the nearest neighbours are listed, so longer bonds may be left out."], "caution": "The crystal's structure or ground state is in some doubt; see the notes after the results.", "values": {"host_band_gap_eV": 0.94, "stable_charges": [1, -1], "further_charges_may_be_stable": true, "transition_levels": [{"charges": "+1/-1", "above_valence_band_eV": 0.65, "below_conduction_band_eV": 0.29}], "formation_energy_with_fermi_level_at_valence_band_top_eV": {"+1": 0.64, "0": 1.31, "-1": 1.94}, "formation_energy_with_fermi_level_in_mid_gap_eV": 1.11, "growth_for_these_energies": {"favours_the_defect": "most", "chemical_potentials_from_elements_at_0_K_eV": {"H": -0.71}, "in_equilibrium_with": ["H₂ gas at 1000 K and 1 bar"]}, "capture_of_a_carrier": {"charge_before": -1, "captures": "hole", "zero_phonon_line_eV": 0.63, "relaxation_energy_eV": 0.27, "mean_phonon_energy_meV": 50, "huang_rhys_factor": null, "classical_barrier_to_nonradiative_capture_eV": 0.12, "emission_peak_if_radiative_eV": 0.36, "emission_width_at_300_K_eV": 0.32}}, "structure": {"cell": {"a": 8.561, "b": 9.536, "c": 7.493, "beta": 105.97}, "sites": [["Ba", "4e", 0.0077, 0.1427, 0.2611], ["Ba", "4e", 0.4805, 0.6628, 0.0993], ["Ge", "4e", 0.357, 0.0296, 0.9737], ["P", "4e", 0.2369, 0.5988, 0.6582], ["P", "4e", 0.2446, 0.096, 0.6726]], "relaxed_in": "r²SCAN+rVV10", "starting_structure": "a calculated one from the Materials Project"}, "ground_state": {"method": "r²SCAN+rVV10", "program": "our DFT code", "energy_above_hull_meV_per_atom": 0, "magnetic_order": "none"}, "notes_on_the_results": {"notes": ["Aligned by the mean electrostatic potential, HSE06's valence-band top lies 0.19 eV below r²SCAN+rVV10's, and its conduction-band bottom 0.10 eV above r²SCAN+rVV10's, whose gap is 0.65 eV with the supercell's settings. Unless it is said below, a deep level stays put while those edges move, so its depth changes by that edge's shift.", "The level (+1/−1) takes more than one electron at once, but there the charge 0 lies 0.02 eV higher, so near that a negative U isn't shown.", "At a charge of +1, it has 1 P at 1.42 Å. At a charge of −1, it has 1 Ge at 1.62 Å.", "At a charge of −1 the defect can capture a hole from the valence-band top, which frees 0.63 eV. The atoms then move, by 3.0 amu^½ Å in mass-weighted distance, and give 0.27 eV to phonons, so the emission peaks at 0.36 eV. Of that relaxation, 0.05 eV is the correction for the cell's size, mostly for the ions' polarisation beyond it. The motion and its forces are only those within the cell. By the forces that set off that motion, the phonons' mean energy is 50 meV, and so the Huang–Rhys factor is 5.4. That makes the band 0.28 eV wide at half its height in the cold, and 0.32 eV at 300 K. The two states' parabolas cross 0.12 eV up, which is the classical barrier to capture without light. Any error in HSE06's gap passes into these energies. This capture is at the level (0/−1), 0.63 eV above the valence-band top and 0.31 eV below the conduction-band bottom. That isn't among the levels above, since the state at a charge of 0 misses being stable by 0.02 eV where it comes nearest. In that state, with one unpaired electron and 32% of the atoms' spin on one Ge, it has 1 Ge at 1.64 Å. Stiff modes rule the phonons' mean energy, and far softer ones the atoms' motion, so that Huang–Rhys factor can't be trusted. In our tests in GaN, this method's emission peaks were 0.15 to 0.9 eV too low.", "The remaining notes are on the crystal's structure and ground state.", "At its size, the gap in r²SCAN+rVV10 is typically 20 to 40% too narrow, by our tests, and can be under half the real one."]}, "run_times": {"this_property": ["Our DFT code, r²SCAN single point (20 atoms, 20 k-points): 18 s on 4 vCPUs (AMD EPYC).", "Our DFT code, r²SCAN single point (20 atoms, 72 k-points): 11 s on 16 vCPUs (AMD EPYC).", "Our DFT code, r²SCAN single point with band energies, 5 runs (20 atoms): from 12 s (36 k-points, bands at 4 k-points) to 28 s (40 k-points, bands at 103 k-points) on 16 vCPUs, summing to 95 s.", "Our DFT code, HSE06 single point with band energies (20 atoms, 36 k-points, bands at 2 k-points): 4.2 min on 32 vCPUs (Intel Xeon).", "Our DFT code, r²SCAN DFPT Γ-point phonons, permittivity and Born charges with their ground state (20 atoms, 40 k-points, further k-points of its own for the field's response): 3.3 min on 16 vCPUs (Intel Xeon).", "pydefect, finite-size charge corrections, 40 runs: 2 to 5 s each on 4 vCPUs, summing to 99 s.", "Its runs, timed or not, include those on the perfect crystal, and any on an element, but not those behind its hull of competing phases."]}}